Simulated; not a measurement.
{"formula": "Na2UTiTe4", "space_group": "P2/m", "property": "band gap", "method": {"name": "HSE06, without phonons or spin–orbit coupling", "program": "dft", "known_error": "We have no test on such magnets, and in our tests on four magnetic dioxides of actinides HSE06 missed the measured gap by 0.3 eV on average."}, "notes": ["The least direct gap is taken within one spin.", "HSE06's band edges were sought on its k-mesh, at points where the ground state's bands lie at or near their edges, and where its own levels pointed to a narrower gap. So a place that symmetry doesn't fix is usually taken from those bands, and is only rough.", "HSE06 can hold up moments and open a false gap in a compound that is really a metal, as many with one d electron or a mixed valence are.", "HSE06 with spin–orbit coupling isn't set up here for magnets.", "Spin–orbit coupling, which is left out, splits a partly filled f shell, and may change this gap markedly.", "Coordinates of k are in the reciprocal axes of the conventional cell.", "The remaining notes are on the crystal's structure and ground state.", "A partly filled 5f shell has several states in r²SCAN, and a calculation can end in one that is up to 0.1 eV per atom above the lowest, with another gap and another ranking of the magnetic orders. In our tests, r²SCAN's volumes for metals with moments on uranium ran from 4% too small to 7% too large.", "DFT can miss strong correlation in the 5f bands of uranium, so the real states at the Fermi level may be quite different.", "r²SCAN+rVV10 can give a metal moments that are too large, or that the real one lacks, and can choose the wrong order."], "caution": "The crystal's structure or ground state is in some doubt; see the notes after the results.", "values": {"band_gap_eV": 0.66, "gap_type": "indirect", "valence_top_at": "zone-boundary point k = (0.5, 0, 0)", "conduction_bottom_at": "zone-boundary point k = (0.5, 0.5, −0.5)", "least_direct_gap_eV": 0.77, "least_direct_gap_at": "near k = (0.41, 0, −0.45)", "band_gap_with_spin_orbit_eV": null}, "structure": {"cell": {"a": 7.364, "b": 4.295, "c": 7.878, "beta": 108.21}, "sites": [["Na", "1a", 0, 0, 0], ["Na", "1e", 0.5, 0.5, 0], ["U", "1f", 0, 0.5, 0.5], ["Ti", "1g", 0.5, 0, 0.5], ["Te", "2m", 0.2604, 0, 0.7383], ["Te", "2n", 0.2766, 0.5, 0.2806]], "relaxed_in": "r²SCAN+rVV10", "starting_structure": "a calculated one from the Alexandria database"}, "ground_state": {"method": "r²SCAN+rVV10", "program": "dft", "energy_above_hull_meV_per_atom": 19, "band_gap_eV": 0.0, "band_gap_with_spin_orbit_eV": 0.0, "magnetic_order": "ferromagnetic", "kind_of_order_is_decided_in_this_method": false}, "notes_on_the_results": {"notes": ["Both edges belong to the majority spin.", "The structure was relaxed as a metal's, since r²SCAN+rVV10 leaves it no gap.", "The remaining notes are on the crystal's structure and ground state.", "The ground state's moments on uranium are the spins alone, without the orbital moments that spin–orbit coupling brings. The real moments on uranium, and their order, may be quite different, and in many such metals they vanish.", "The magnetic order is undecided, since the lowest states are too close to rank with confidence.", "The ground state's bands, in r²SCAN+rVV10, touch or overlap only slightly, and that functional can close a real gap.", "Spin–orbit coupling takes the ground state's density of states at the Fermi level from 0.11 to 0.22 per eV per atom."]}, "run_times": {"this_property": ["HSE06 single point with band energies, 3 runs (8 atoms, 72 k-points, spin-polarised): from 9.8 min (bands at 5 k-points) to 17 min (bands at 9 k-points) on 16 vCPUs (Intel Xeon), summing to 42 min.", "PBEsol+U single point, 4 runs (8 atoms, 12 k-points, spin-polarised): 10 s to 2.2 min each on 4 vCPUs (Intel Xeon), summing to 4.3 min.", "PBEsol+U search for the lowest filling of the orbitals (8 atoms, 12 k-points, spin-polarised, light settings): 83 s on 4 vCPUs (Intel Xeon).", "Together these used 12 vCPU-hours."]}}